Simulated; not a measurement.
{"formula": "CoSb2O6", "space_group": "P4_2/mnm", "property": "surface energy and band edges", "of": {"face": "(1 1 0)", "termination": "3 O, with Co2Sb4O6 at 1.29 Å beneath it as cut"}, "method": {"name": "r²SCAN+U (U = 2.3 eV on Co) on a slab", "program": "dft"}, "notes": ["The cut breaks 6.5 Sb–O (1.99 Å) and 3.2 Co–O (2.05 Å) bonds per nm², for the two new faces together.", "In the slab, the orbitals that have a U started from the crystal's own filling. The free atoms were slightly shaken. The outer ions' other fillings weren't searched, and one may lie lower.", "The slab is bare and stoichiometric. A learned potential (PET-OMat) chose its cut and starting positions, from which r²SCAN+U relaxed it.", "The values leave out spin–orbit coupling.", "The remaining notes are on the crystal's structure and ground state.", "In our tests on oxides, the gap in r²SCAN with a U missed measured ones by 0.5 eV on average, and was about as often too wide as too narrow.", "r²SCAN+U can choose the wrong magnetic order, or give one to a crystal that really has none."], "caution": "Some of these results are doubtful; see the notes after them.", "structure": {"cell": {"a": 4.671, "c": 9.327}, "sites": [["Co", "2a", 0, 0, 0], ["Sb", "4e", 0, 0, 0.3322], ["O", "4f", 0.3105, 0.3105, 0], ["O", "8j", 0.3011, 0.3011, 0.3266]], "relaxed_in": "r²SCAN+U (U = 2.3 eV on Co)", "starting_structure": "a measured one from the Crystallography Open Database", "slab": {"atoms": 144, "thickness_A": 13.2, "surface_cell": {"a": 9.33, "b": 13.21, "gamma": 90.0}}}, "values": {"surface_energy_J_per_m2": null, "ionisation_energy_eV": null, "electron_affinity_eV": null}, "ground_state": {"method": "r²SCAN+U", "program": "dft", "energy_above_hull_meV_per_atom": 0, "magnetic_order": "antiferromagnetic"}, "notes_on_the_results": {"notes": ["The slab, or the cell that it's set against, may not have kept the crystal's state of spins and orbitals, since the slab has under a quarter of that cell's gap. So its figures are unreliable, and none is given as a value."], "on_the_method": {"known_error": "None applies, since it gives no value."}}, "run_times": {"this_property": ["The learned potential PET-OMat, first guess at the structure, which DFT may not use (36 atoms): 11 s on 4 vCPUs (Intel Xeon).", "The learned potential PET-OMat, screening and relaxations of candidate slabs, 4 runs: from 56 s (at most 96 atoms, 1 face) to 4.9 min (at most 200 atoms, 8 faces) on 16 vCPUs, summing to 9.3 min.", "r²SCAN+U relaxation in a fixed cell, 11 runs (spin-polarised): from 68 s (36 atoms, 45 k-points, 5 steps) to 17 min (144 atoms, 4 k-points, cell with vacuum, 6 steps) on 16 vCPUs (AMD EPYC), summing to 62 min.", "r²SCAN+U single point, 16 runs (spin-polarised): from 27 s (36 atoms, 45 k-points) to 13 min (144 atoms, 12 k-points, cell with vacuum) on 16 vCPUs (AMD EPYC), summing to 49 min.", "r²SCAN+U single point with band energies, 4 runs (spin-polarised): from 29 s (36 atoms, 45 k-points, bands at 1 k-point) to 9.0 min (108 atoms, 15 k-points, bands at 22 k-points, cell with vacuum) on 16 vCPUs (AMD EPYC), summing to 25 min.", "HSE06 single point (36 atoms, 45 k-points, spin-polarised): 2.4 min on 16 vCPUs (AMD EPYC).", "HSE06 single point, unfinished, 2 runs (72 atoms, 6 k-points, spin-polarised, cell with vacuum): 15 h each on 16 vCPUs (AMD EPYC).", "HSE06 single point, with its SCF unconverged (72 atoms, 8 k-points, spin-polarised, cell with vacuum): 17 min on 32 vCPUs (AMD EPYC).", "HSE06 single point (72 atoms, 8 k-points, spin-polarised, cell with vacuum): 4.0 h on 32 vCPUs (AMD EPYC).", "Together these used 656 vCPU-hours.", "These runs were for 4 cuts of its faces together."]}}